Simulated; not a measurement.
{"material": "amorphous Ge₂₆Te₆₆S₈", "family": "selector and phase-change alloys", "design": {"base": "Te", "second": "Ge", "second_percent": 26, "third": "S", "third_percent": 8, "fourth": null, "fourth_percent": 0}, "nominal_atomic_percent": {"Ge": 26.0, "S": 8.0, "Te": 66.0}, "method": "A learned potential (a NEP) cooled 6 melts of about 100 atoms (starting temperature 1200 K) at 0.7 K/ps, under 0.3 GPa, and another, PET-MAD, annealed them. r²SCAN+rVV10 then relaxed each glass's atoms and volume at 0 K. The melts were cooled under a load, which was chosen to bring six trial glasses near their measured densities. So fast a quench leaves more disorder than a real glass has, and the composition may really crystallise or unmix. The cells were relaxed in r²SCAN+rVV10 at one k-point, without spin, first by VASP and then more tightly by our DFT code, which moved a cell's atoms by up to 0.72 Å. The density, the neighbours, the spectrum and HSE06's levels are our DFT code's, of the cells as it left them. The moduli, the formation energy and any dielectric constant are VASP's, of the cells as VASP had left them. A cell counts as relaxed if no force is over 0.15 eV/Å. A learned potential proposes how the ions follow a strain or a field, and directions in which it slides are pinned. That can leave one cell's modulus a fifth too high. The moduli are Voigt's averages, an upper bound. Neighbours are counted within 0.4 Å of the sum of their covalent radii but not across four-membered rings, and their means are over the atoms. The mean bond length averages each kind of bond's median. The formation energy is from the elements' crystals and molecules, whose runs had their own cutoff and k-meshes, with no correction. The electrons' responses are plain r²SCAN's. The spectrum is our DFT code's, of independent electrons on a 2×2×2 mesh, with the empty bands raised by HSE06's shift. Tauc's line is fitted where α is 100,000 to 400,000 per cm. The index is at 1550 nm, from that spectrum alone. The index leaves out the defects' absorption, below the Tauc gap or under 0.25 eV in r²SCAN. From that cut up to the foot of the range of Tauc's fit, or to 0.2 eV above the cut if that is higher, ε₂ is capped by a curve of Tauc's form, (1 − cut/E)², which is scaled to meet the spectrum there, so that ε₂ falls to zero with no step. That shape is a choice. The index's standard error holds the cut and the cap still. A nearly gapless cell's index can be a fifth from the others'. In plain r²SCAN the mean gap of the cells is 0.53 eV at Γ, but 0.40 eV on the spectrum's mesh, so a gap at Γ can overstate a cell's band gap.", "check_against_measurements": {"summary": "Against measurements on chalcogenide films and glasses, this method's mean error, and its root-mean-square error in a change, were: density 3% low and 4% (32 cases, and 1 with no value); Young's modulus 14% low and 20% (32 cases); index 7% high and 11% (18 cases); dielectric constant κ 4% high and 24% (8 cases, and 2 with no value); Tauc gap 22% low and 29% (27 cases). Over amorphous materials of all sorts, they were 1% high and 2% for 50 bond lengths, and 1% high and 13% for 53 coordination numbers. Between like materials the Tauc gap did no better than predicting no change. There were too few cases to judge dielectric constant κ. No formation energy or thermal conductivity was compared. The check didn't have the cap on the spectrum, or our DFT code's relaxation, spectra and levels, so the errors with those are untested.", "properties": {"density": {"bar": "met", "least_change_taken_as_resolved": "10%"}, "Young's modulus": {"bar": "missed, with an error in a change of 20%, against a bar of 13% and 44% for predicting no change", "least_change_taken_as_resolved": "22%"}, "refractive index": {"bar": "missed, with an error in a change of 11%, against a bar of 3.5% and 22% for predicting no change", "least_change_taken_as_resolved": "13%"}, "mean bond length": {"bar": "missed, with an error in a change of 2.7% among films, against a bar of 2% and 22% for predicting no change", "least_change_taken_as_resolved": "4%"}, "mean coordination number": {"bar": "missed, with an error in a change of 13% (15% among films), against a bar of 10% and 69% for predicting no change", "least_change_taken_as_resolved": "17%"}}, "failed": {"Tauc gap, between like materials": "an error in a change of 29%, against a bar of 9% and 24% for predicting no change"}}, "density_g_per_cm3": {"mean": 5.13, "standard_error": 0.032, "cells": 6}, "youngs_modulus_gpa": null, "refractive_index": {"mean": 4.003, "standard_error": 0.099, "cells": 6}, "tauc_gap_ev": {"mean": 0.683, "standard_error": 0.055, "cells": 6}, "mean_coordination": {"mean": 2.58, "standard_error": 0.019, "cells": 6}, "mean_bond_length_angstrom": {"mean": 2.622, "standard_error": 0.005, "cells": 6}, "formation_energy_ev_per_atom": {"mean": 0.031, "standard_error": 0.001, "cells": 6}, "reuss_lower_bound_on_youngs_modulus_gpa": null, "neighbours": {"Ge": {"Ge": {"number": 0.333, "median_distance_angstrom": 2.5}, "S": {"number": 0.635, "median_distance_angstrom": 2.253}, "Te": {"number": 2.84, "median_distance_angstrom": 2.625}}, "S": {"Ge": {"number": 2.062, "median_distance_angstrom": 2.253}}, "Te": {"Ge": {"number": 1.119, "median_distance_angstrom": 2.625}, "Te": {"number": 1.04, "median_distance_angstrom": 2.809}}}, "spectrum": {"note": "Near and below the gap it includes the defect states that so fast a quench leaves. There one cell's transition can dominate, and so coarse a mesh can exaggerate it.", "photon_energy_ev": [0.2, 0.7, 1.2, 1.7, 2.2, 2.7, 3.2, 3.7], "epsilon_2": [0.0, 1.614, 5.943, 10.652, 12.696, 12.953, 11.783, 10.403]}, "each_cells_hse06_gap_between_levels_at_gamma_ev": [0.471, 0.81, 0.776, 0.943, 0.882, 0.919], "hse06_shift_of_the_spectrum_ev": 0.336, "each_cells_refractive_index": [4.385, 4.033, 3.685, 3.911, 4.121, 3.855], "notes_on_the_results": {"why_null": "Values of youngs_modulus_gpa and reuss_lower_bound_on_youngs_modulus_gpa that aren't known to be sound are left out.", "remarks": ["Cell 1 gave no response to a field. As VASP had left it, its ε∞ was very uneven or far too large, as a level in the gap can make it, and is left out.", "Cell 2 gave no response to a field. As VASP had left it, its electrons didn't converge along every axis, and its response is left out.", "Cell 4 gave no response to a field. As VASP had left it, its Born charges missed their sum rule by over 0.1 e an atom, as a stalled run's can, and it is left out.", "HSE06's highest filled and lowest empty levels at Γ may be a defect's.", "HSE06's shift is how much further apart it puts the six levels on each side of the gap, on average, than r²SCAN does.", "Tauc's line is fitted to the cells' mean r²SCAN spectrum of independent electrons, raised by HSE06's shift, where α is 100,000 to 400,000 cm⁻¹.", "The cells that have a spectrum have a mean density of 5.130 g/cm³.", "These cells' mean spectrum absorbs at the index's wavelength (α is about 20,000 cm⁻¹, before any cap), so that figure is the real part.", "The index depends on the place and the shape of its cut. With a linear ramp from 0.2 eV below the cut to 0.2 eV above it, in place of the cap, it would be 3.976."]}, "run_times": ["melt and quench on a learned NEP in LAMMPS, and an anneal on PET-MAD-S 1.6, 6 runs (100 atoms): 719 to 1,628 s each on 4 vCPUs (AMD EPYC, Intel Xeon).", "r²SCAN+rVV10 relaxation in our DFT code, 6 runs (100 atoms): 72 to 285 s each on 8 vCPUs (AMD EPYC).", "r²SCAN optical spectrum and HSE06 levels in our DFT code, 6 runs (100 atoms): 106 to 150 s each on 16 vCPUs (AMD EPYC)."]}